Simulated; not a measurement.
{"formula": "Bi2CuHfS5", "space_group": "Cmc2_1", "property": "orbital make-up of the electronic states", "method": {"name": "r²SCAN+rVV10, with Löwdin's projections of the states", "program": "our DFT code", "known_error": "In our tests on 61 crystals, our DFT code and VASP agreed within 0.05 eV on a centre and 1 point on a share nine times in ten, but another choice of orbitals often changes a share by 10 to 60% of itself, and typically moves a centre by 0.1 eV, or by 0.3 for an early metal's d and 0.7 for a metal's p."}, "notes": ["Our DFT code projects the states on free atoms' orbitals, made orthogonal by Löwdin's method, and our own script averages over energy, so counts and shares are approximate.", "A shell's centre is the mean energy of the middle 80% of its filled states, over all its element's atoms, and its marks are the means around their 10% and 90% points. Its count includes its share of the bonds, so a formally empty shell has one too.", "Energies are from the Fermi level, and states are counted down to −12 eV, or −17 for Bi 6s, Bi 6p, Hf 5d and S 3p. A shell may have gaps between its marks, so its centre is a mean and needn't be a level. Weight in a distant band can pull a mark far out, and the centre too.", "Densities of states are of both spins, and are converged to about 5%, except beside narrow peaks and in dips. Those at the Fermi level are averaged over about 0.1 eV, so beside a steep edge they take in its tail.", "The rest of the states lies in shells that aren't named, such as most elements' outer s, or in no orbital, as between the atoms. Most metals' empty p shells aren't projected on, so their neighbours' counts and shares take in part of that weight.", "These states are calculated without spin–orbit coupling, which would split Bi 6p and Hf 5d."], "structure": {"cell": {"a": 3.668, "b": 16.485, "c": 12.799}, "sites": [["Bi", "4a", 0, 0.1116, 0], ["Bi", "4a", 0, 0.1221, 0.3383], ["Cu", "4a", 0, 0.4369, 0.2116], ["Hf", "4a", 0, 0.1891, 0.6345], ["S", "4a", 0, 0.0425, 0.6075], ["S", "4a", 0, 0.2808, 0.9952], ["S", "4a", 0, 0.3055, 0.2697], ["S", "4a", 0, 0.3533, 0.6537], ["S", "4a", 0, 0.4927, 0.8646]], "relaxed_in": "r²SCAN+rVV10", "starting_structure": "a calculated one from the Alexandria database"}, "values": {"filled_shells": {"Bi 6s": {"electrons_per_atom": 1.9, "centre_eV": -11.41, "lower_mark_eV": -14.9, "upper_mark_eV": -5.6}, "Bi 6p": {"electrons_per_atom": 2.3, "centre_eV": null, "lower_mark_eV": null, "upper_mark_eV": -0.7}, "Cu 3d": {"electrons_per_atom": 9.6, "centre_eV": -3.04, "lower_mark_eV": -4.7, "upper_mark_eV": -1.6}, "Hf 5d": {"electrons_per_atom": 2.7, "centre_eV": null, "lower_mark_eV": null, "upper_mark_eV": -2.0}, "S 3p": {"electrons_per_atom": 4.7, "centre_eV": -4.13, "lower_mark_eV": -6.3, "upper_mark_eV": -2.0}}, "states_at_the_fermi_level_per_eV_per_atom": 0.2, "mean_states_per_eV_per_atom_in_ranges_from_the_fermi_level": {"−1.5 to 0 eV": 0.21, "−0.3 to 0 eV": 0.16, "0 to 0.3 eV": 0.29, "0 to 1.5 eV": 0.47}, "shares_at_the_fermi_level_percent": {"Bi 6p": 67, "S 3p": 18, "Hf 5d": 4, "Cu 3d": 2, "Bi 6s": 1, "the rest": 8}, "states_at_the_fermi_level_per_eV_per_atom_of_its_element": {"Bi 6s": 0.005, "Bi 6p": 0.59, "Cu 3d": 0.029, "Hf 5d": 0.077, "S 3p": 0.065}}, "ground_state": {"method": "r²SCAN+rVV10", "program": "our DFT code", "energy_above_hull_meV_per_atom": 73, "magnetic_order": "none"}, "notes_on_the_results": {"notes": ["Part of Bi 6p lies far down, among the s bands, which pull its lower mark down to −12.2 eV, and can pull its centre too, which comes out at −4.91 eV, so neither is given as a value.", "Part of Hf 5d lies far down, among the s bands, which pull its lower mark down to −12.8 eV, and can pull its centre too, which comes out at −5.07 eV, so neither is given as a value.", "Within 1.5 eV of the Fermi level the density of states, per eV and atom and averaged over about 0.1 eV, is highest (0.76) at +1.45 eV. Within 1.5 eV of the Fermi level it is lowest (0.073) at −0.80 eV."]}, "run_times": {"this_property": ["Our DFT code, r²SCAN+rVV10 single point with density of states (18 atoms, 300 k-points, 1,944-point k-mesh for the density of states): 7.1 min on 16 vCPUs (Intel Xeon)."]}}